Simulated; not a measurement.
{"formula": "EuCu2SiS4", "space_group": "I-42m", "property": "Bader charges", "method": {"name": "r²SCAN, with Bader's analysis of the density", "program": "our DFT code", "known_error": "In our tests on over 100 crystals, our DFT code's and VASP's mean charges of an element differed by 0.01 e in the median, and by about 0.3 e at most, in perchlorates, where our DFT code's match a calculation with all the electrons."}, "notes": ["A Bader charge is not an oxidation state: in a salt it's usually smaller, and in an alloy it also counts how the atoms share the space.", "Our own script averages the atoms' charges, and gives any maximum of the density on a bond between two like atoms of a non-metal or metalloid to those atoms.", "The remaining notes are on the crystal's structure and ground state.", "r²SCAN can make the volume of a compound of divalent Eu 5% too small.", "r²SCAN puts europium's filled 4f states too high, so the real gap may be much wider than r²SCAN's.", "r²SCAN can choose the wrong magnetic order, or give one to a crystal that really has none."], "caution": "The crystal's structure or ground state is in some doubt; see the notes after the results.", "values": {"mean_charges_e": {"Eu": 1.53, "Cu": 0.51, "Si": 2.69, "S": -1.31}, "mean_basin_volumes_Å3": {"Eu": 20.0, "Cu": 14.6, "Si": 5.5, "S": 25.0}}, "structure": {"cell": {"a": 6.195, "c": 8.073}, "sites": [["Eu", "2a", 0, 0, 0], ["Cu", "4d", 0, 0.5, 0.25], ["Si", "2b", 0, 0, 0.5], ["S", "8i", 0.1968, 0.1968, 0.3461]], "relaxed_in": "r²SCAN", "starting_structure": "a calculated one from the Alexandria database"}, "ground_state": {"method": "r²SCAN", "program": "our DFT code", "energy_above_hull_meV_per_atom": 28, "magnetic_order": "ferromagnetic", "kind_of_order_is_decided_in_this_method": false}, "notes_on_the_results": {"notes": ["The remaining notes are on the crystal's structure and ground state.", "The magnetic order is undecided, since the lowest states are too close to rank with confidence.", "The gap depends on the order: in r²SCAN and on the same k-points, another state, with opposed spins and no net moment, has a gap that is 0.08 eV wider."]}, "run_times": {"this_property": ["Our DFT code, r²SCAN single point with Bader charges (8 atoms, 360 k-points, spin-polarised): 71 s on 4 vCPUs (Intel Xeon)."]}}